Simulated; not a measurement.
{"material": "amorphous Hf₆₃Zr₃₇ oxide", "family": "amorphous high-κ oxides", "design": {"base": "Zr", "second": "Hf", "second_percent": 63, "third": null, "third_percent": 0, "fourth": null, "fourth_percent": 0, "nitrogen": 0}, "nominal_atomic_percent": {"Hf": 21.0, "O": 66.67, "Zr": 12.33}, "method": "One cell of this glass, which learned potentials quenched from the melt and DFT then relaxed. One cell's values scatter about the glass's. Springs kept the hot anions from pairing. So fast a quench leaves more disorder than a real glass has, and the composition may really crystallise or unmix. VASP then calculated the cells in r²SCAN+rVV10 at one k-point, without spin. A cell counts as relaxed if no force is over 0.15 eV/Å. A learned potential proposes how the ions follow a strain or a field, and directions in which it slides are pinned. That can leave one cell's modulus a fifth too high. The moduli are Voigt's averages, an upper bound. Neighbours are counted within 1.32 times the cation's usual distance to its three nearest anions, and their means are over the cations. The mean bond length averages each kind of bond's median. The formation energy is from the elements' crystals and molecules, whose runs had their own cutoff and k-meshes, with no correction. The electrons' responses are plain r²SCAN's. The spectrum is of independent electrons on a finer mesh, with the empty bands raised by HSE06's shift. Tauc's line is fitted where α is 30,000 to 200,000 per cm, and no gap is given where it ends well below the cells' lowest transitions. The index is at 633 nm, from ε∞ in a finite field, with that spectrum's dispersion.", "check_against_measurements": {"summary": "Against measurements on dense films and bulk glasses of oxides and oxynitrides, this method's mean error, and its root-mean-square error in a change, were: density 1% low and 5% (45 cases); Young's modulus 18% low and 21% (29 cases); index 1% high and 3% (34 cases); dielectric constant κ 3% low and 37% (76 cases); Tauc gap 13% low and 23% (31 cases, and 1 with no value). Over amorphous materials of all sorts, they were 1% high and 2% for 50 bond lengths, and 1% high and 13% for 53 coordination numbers. No formation energy or thermal conductivity was compared.", "properties": {"density": {"bar": "met", "least_change_taken_as_resolved": "12%"}, "Young's modulus": {"bar": "missed, with an error in a change of 21% (23% among films), against a bar of 11% and 64% for predicting no change", "least_change_taken_as_resolved": "26%"}, "refractive index": {"bar": "missed, with an error in a change of 4.1% among films, against a bar of 3.5% and 19% for predicting no change", "least_change_taken_as_resolved": "7%"}, "dielectric constant κ": {"bar": "missed, with an error in a change of 37% (45% among films), against a bar of 15% and 90% for predicting no change", "least_change_taken_as_resolved": "57%"}, "Tauc gap": {"bar": "missed, with an error in a change of 23%, against a bar of 9% and 39% for predicting no change", "least_change_taken_as_resolved": "26%"}, "mean bond length": {"bar": "missed, with an error in a change of 2.7% among films, against a bar of 2% and 22% for predicting no change", "least_change_taken_as_resolved": "4%"}, "mean coordination number": {"bar": "missed, with an error in a change of 13% (15% among films), against a bar of 10% and 69% for predicting no change", "least_change_taken_as_resolved": "17%"}}}, "known_limit": "In the comparison with measurements, five of nine films with much La or Zr had a calculated κ of 1.6 to 1.8 times the measured one, though two of LaLuO₃ had a third too little. So a rise in κ that comes from adding either may not be real.", "atoms_in_the_cell": {"Hf": 21, "O": 66, "Zr": 12}, "density_g_per_cm3": 7.885, "youngs_modulus_gpa": 160.27, "mean_coordination": 6.424, "mean_bond_length_angstrom": 2.106, "formation_energy_ev_per_atom": -3.703, "static_dielectric_constant": 18.653, "refractive_index": 2.116, "tauc_gap_ev": 5.232, "bulk_modulus_gpa": 132.812, "shear_modulus_gpa": 61.696, "electronic_dielectric_constant": 4.337, "hse06_gap_between_levels_at_gamma_ev": 5.162, "failures": [], "structure_from_the_learned_potential": {"cubic_cell_side_angstrom": 10.773, "positions_angstrom": {"Hf": [[3.763, 7.764, 9.513], [8.466, 7.873, 8.463], [0.859, 2.926, 7.4], [10.595, 7.852, 5.119], [1.954, 7.556, 2.022], [0.657, 8.191, 9.992], [3.116, 1.26, 5.414], [2.888, 0.8, 9.056], [3.972, 1.964, 1.347], [5.236, 9.573, 2.976], [7.321, 4.619, 7.511], [6.357, 10.089, 0.013], [8.729, 3.023, 10.402], [0.398, 10.131, 7.356], [5.369, 9.746, 7.562], [0.546, 5.219, 9.509], [8.867, 3.687, 4.749], [0.042, 0.964, 4.682], [1.047, 3.121, 1.162], [4.637, 6.463, 3.546], [9.489, 5.579, 1.729]], "O": [[5.963, 8.511, 1.298], [0.935, 6.157, 5.088], [6.955, 10.732, 3.398], [2.056, 4.16, 10.475], [7.775, 4.847, 0.616], [3.554, 5.231, 7.793], [8.981, 1.129, 9.549], [9.741, 10.595, 3.261], [7.407, 2.33, 1.016], [0.756, 1.135, 8.717], [5.929, 7.91, 4.229], [3.921, 8.065, 7.533], [3.748, 0.223, 7.251], [5.479, 3.788, 7.963], [8.558, 5.332, 5.977], [10.317, 3.512, 8.839], [0.301, 4.557, 2.743], [3.434, 5.976, 5.23], [4.482, 0.051, 4.448], [9.941, 9.413, 8.944], [7.629, 2.776, 6.163], [6.565, 0.245, 6.372], [4.78, 2.38, 5.75], [4.303, 1.822, 10.037], [9.54, 0.523, 6.756], [4.859, 3.711, 0.716], [4.907, 0.076, 1.357], [8.786, 7.851, 4.026], [8.199, 10.318, 1.033], [1.902, 1.353, 0.353], [10.102, 1.848, 0.936], [10.076, 6.828, 9.226], [8.588, 7.292, 1.218], [2.579, 8.316, 0.327], [2.762, 2.694, 8.239], [7.425, 2.627, 3.652], [9.804, 2.283, 3.479], [5.814, 5.97, 1.979], [4.912, 6.245, 10.062], [4.589, 9.658, 9.54], [2.829, 5.867, 2.643], [2.519, 3.391, 5.499], [6.675, 0.021, 8.844], [6.091, 5.71, 6.262], [0.965, 8.134, 6.97], [1.368, 1.016, 6.43], [2.544, 3.137, 2.424], [1.729, 9.741, 9.086], [5.262, 4.596, 4.033], [6.794, 8.304, 7.116], [8.313, 4.939, 3.207], [7.14, 8.404, 9.889], [10.562, 2.996, 5.683], [10.223, 4.32, 0.335], [0.306, 9.772, 5.308], [9.149, 7.843, 6.553], [1.042, 4.981, 7.539], [0.028, 9.405, 0.753], [0.34, 8.056, 3.07], [7.675, 3.053, 8.75], [7.607, 6.047, 8.87], [1.981, 6.811, 9.109], [0.564, 6.625, 0.715], [1.813, 1.05, 3.902], [5.159, 2.242, 2.887], [3.599, 8.314, 3.019]], "Zr": [[6.703, 6.675, 0.263], [4.504, 4.367, 6.152], [1.883, 4.634, 3.998], [9.331, 8.93, 2.244], [6.316, 3.929, 2.262], [7.911, 1.229, 7.694], [7.417, 7.19, 5.503], [4.092, 3.93, 9.438], [10.634, 0.38, 10.397], [6.178, 1.397, 4.723], [8.407, 1.195, 2.402], [2.267, 6.567, 6.897]]}}, "structure_relaxed_by_dft": {"cubic_cell_side_angstrom": 10.75, "positions_angstrom": {"Hf": [[3.756, 7.737, 9.486], [8.447, 7.861, 8.454], [0.855, 2.912, 7.388], [10.565, 7.827, 5.115], [1.943, 7.547, 2.02], [0.657, 8.175, 9.969], [3.122, 1.256, 5.418], [2.883, 0.791, 9.054], [3.953, 1.956, 1.351], [5.227, 9.544, 2.978], [7.326, 4.596, 7.48], [6.341, 10.086, 0.012], [8.703, 3.03, 10.37], [0.393, 10.111, 7.331], [5.351, 9.726, 7.539], [0.549, 5.204, 9.495], [8.869, 3.693, 4.721], [0.049, 0.964, 4.665], [1.03, 3.108, 1.178], [4.615, 6.445, 3.538], [9.48, 5.58, 1.716]], "O": [[5.966, 8.501, 1.298], [0.931, 6.136, 5.088], [6.946, 10.704, 3.369], [2.055, 4.131, 10.461], [7.775, 4.839, 0.608], [3.539, 5.222, 7.786], [8.947, 1.128, 9.519], [9.716, 10.581, 3.264], [7.376, 2.319, 1.005], [0.747, 1.131, 8.712], [5.905, 7.899, 4.215], [3.901, 8.048, 7.505], [3.727, 0.22, 7.237], [5.473, 3.793, 7.947], [8.56, 5.332, 5.956], [10.258, 3.513, 8.809], [0.29, 4.558, 2.744], [3.424, 5.955, 5.211], [4.476, 0.043, 4.442], [9.911, 9.397, 8.935], [7.641, 2.785, 6.149], [6.553, 0.239, 6.354], [4.79, 2.367, 5.757], [4.304, 1.812, 10.028], [9.53, 0.546, 6.728], [4.846, 3.707, 0.729], [4.889, 0.075, 1.355], [8.753, 7.839, 4.014], [8.209, 10.305, 1.0], [1.907, 1.353, 0.373], [10.067, 1.849, 0.923], [10.052, 6.81, 9.217], [8.574, 7.288, 1.199], [2.58, 8.288, 0.32], [2.76, 2.674, 8.22], [7.429, 2.621, 3.641], [9.817, 2.298, 3.437], [5.795, 5.96, 1.974], [4.898, 6.21, 10.039], [4.572, 9.636, 9.518], [2.817, 5.859, 2.627], [2.521, 3.374, 5.503], [6.652, 0.022, 8.823], [6.087, 5.695, 6.242], [0.95, 8.115, 6.965], [1.361, 1.014, 6.414], [2.537, 3.14, 2.44], [1.724, 9.717, 9.064], [5.249, 4.578, 4.026], [6.767, 8.289, 7.109], [8.293, 4.944, 3.194], [7.107, 8.394, 9.861], [10.561, 2.999, 5.651], [10.216, 4.3, 0.337], [0.305, 9.747, 5.293], [9.115, 7.847, 6.544], [1.038, 4.956, 7.527], [0.046, 9.372, 0.769], [0.313, 8.012, 3.068], [7.627, 3.041, 8.739], [7.6, 6.033, 8.832], [1.973, 6.792, 9.088], [0.571, 6.592, 0.708], [1.826, 1.029, 3.89], [5.147, 2.229, 2.893], [3.585, 8.298, 3.008]], "Zr": [[6.688, 6.663, 0.265], [4.499, 4.353, 6.145], [1.882, 4.611, 3.991], [9.295, 8.913, 2.248], [6.3, 3.92, 2.259], [7.89, 1.229, 7.678], [7.394, 7.182, 5.492], [4.086, 3.931, 9.43], [10.583, 0.36, 10.375], [6.172, 1.393, 4.701], [8.405, 1.204, 2.383], [2.259, 6.549, 6.884]]}}, "run_times": ["melt and quench on the learned potential PET-MAD-S 1.6, 2 runs (99 atoms): 6,845 to 6,940 s each on 4 vCPUs (AMD EPYC).", "r²SCAN+rVV10 relaxation in VASP, 6 runs (99 to 102 atoms): 305 to 426 s each on 16 vCPUs (AMD EPYC, Intel Xeon).", "r²SCAN response to a field in VASP, 4 runs (99 to 102 atoms): 1,109 to 2,073 s each on 16 vCPUs (AMD EPYC, Intel Xeon).", "r²SCAN+rVV10 force constants in VASP, 4 runs (99 to 102 atoms): 506 to 821 s each on 16 vCPUs (AMD EPYC, Intel Xeon).", "r²SCAN+rVV10 elastic constants in VASP, 6 runs (99 to 102 atoms): 877 to 1,688 s each on 16 vCPUs (AMD EPYC, Intel Xeon).", "HSE06 levels in VASP, 4 runs (99 to 102 atoms): 206 to 380 s each on 16 vCPUs (AMD EPYC).", "r²SCAN optical spectrum in VASP, 4 runs (99 to 102 atoms): 489 to 1,205 s each on 16 vCPUs (AMD EPYC, Intel Xeon).", "melt and quench on the learned potential PET-MAD-S 1.6 (with VASP's single points, to correct its pressure), 4 runs (99 to 102 atoms): 5,967 to 8,184 s each on 4 vCPUs (AMD EPYC)."]}